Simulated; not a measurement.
{"formula": "Cr4Ir5Zn", "space_group": "P4/mmm", "property": "Bader charges", "method": {"name": "r²SCAN, with Bader's analysis of the density", "program": "our DFT code", "known_error": "In our tests on over 100 crystals, our DFT code's and VASP's mean charges of an element differed by 0.01 e in the median, and by about 0.3 e at most, in perchlorates, where our DFT code's match a calculation with all the electrons."}, "notes": ["Sites are numbered by element in the order of the structure's list, and are given only where an element's atoms differ by 0.05 e or more.", "A Bader charge is not an oxidation state: in a salt it's usually smaller, and in an alloy it also counts how the atoms share the space.", "Our own script averages the atoms' charges, and gives any maximum of the density on a bond between two like atoms of a non-metal or metalloid to those atoms.", "Electrons between the atoms, as in an electride, count as an atom's unless the density has a maximum there.", "The values leave out spin–orbit coupling.", "The remaining notes are on the crystal's structure and ground state.", "r²SCAN puts the magnetic metals Cr, Fe and Co too low in energy beside many of their compounds, so one that has been made can seem unstable, most of all where that element is among its competing phases.", "r²SCAN can give a metal moments that are too large, or that the real one lacks, and can choose the wrong order.", "r²SCAN's large moments on Cr made several metals' volumes over 5% too large in our tests."], "values": {"mean_charges_e": {"Cr": 0.98, "Ir": -0.89, "Zn": 0.5}, "charges_of_unlike_sites_e": {"Ir1": -0.96, "Ir2": -0.95, "Ir3": -0.78}, "mean_basin_volumes_Å3": {"Cr": 9.4, "Ir": 17.6, "Zn": 10.2}}, "structure": {"cell": {"a": 2.736, "c": 18.165}, "sites": [["Cr", "2g", 0, 0, 0.1006], ["Cr", "2g", 0, 0, 0.3029], ["Ir", "1c", 0.5, 0.5, 0], ["Ir", "2h", 0.5, 0.5, 0.2013], ["Ir", "2h", 0.5, 0.5, 0.3987], ["Zn", "1b", 0, 0, 0.5]], "relaxed_in": "r²SCAN", "starting_structure": "a calculated one from the Alexandria database"}, "ground_state": {"method": "r²SCAN", "program": "our DFT code", "energy_above_hull_meV_per_atom": 17, "magnetic_order": "antiferromagnetic"}, "run_times": {"this_property": ["Our DFT code, r²SCAN single point with Bader charges (20 atoms, 324 k-points, spin-polarised): 43 s on 16 vCPUs (AMD EPYC)."]}}